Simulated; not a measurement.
{"formula": "CdSe", "space_group": "P6_3mc", "property": "the thermal expansion, the Grüneisen parameter, and the volume and bulk modulus when warm", "method": {"name": "quasi-harmonic phonons, starting from the crystal as relaxed in r²SCAN+rVV10", "program": "The DFT code; the learned potential PET-OMAD; the learned potential PET-MAD; the learned potential PET-OMat", "settings": {"functional": "PBEsol", "axes": true}, "run_in": "PBEsol", "by_quantity": ["bulk modulus: PBEsol, Reuss's bound at 300 K, on the crystal relaxed again in that", "Grüneisen parameter: PBEsol, quasi-harmonic to first order, at 300 K, on the crystal relaxed again in that", "heat capacity: PBEsol, quasi-harmonic to first order, at constant pressure, with the electrons' part, if any, at 300 K, on the crystal relaxed again in that", "linear thermal expansion: PBEsol, quasi-harmonic to first order, at 300 K, on the crystal relaxed again in that; a mean over directions", "mean linear thermal expansion: PBEsol, quasi-harmonic to first order, on the crystal relaxed again in that; a mean over directions"], "in_general": "Phonons at a few wavevectors are calculated with the crystal pulled and pushed, after relaxing it in the chosen functional. Grüneisen's relation gives the expansion, at the volume of 0 K. Further anharmonicity and magnetic disorder are left out. For 50 simple crystals at 300 K, PBEsol and r²SCAN were typically 5–10% off measurement, and one time in ten a quarter off (Adachi, 2009; Corruccini and Gniewek, 1961; others). The DFT code gives the forces and stresses. Our own scripts take the compliance and the phonons by finite differences, and sum over the modes. Learned potentials, on structures that they relaxed, usually guide the choice of wavevectors and swelling.", "caveats": ["Learned potentials only chose its wavevectors and screened its stability.", "This first-order formula was chosen here over the full quasi-harmonic one because it matched measured expansions better, and this crystal may have been among those compared."]}, "caution": "Some of these results are doubtful; see the notes after them.", "values": {"mean_linear_thermal_expansion_at_300_K_by_PBEsol_in_10⁻⁶/K": 4.3, "mean_linear_thermal_expansion_from_300_to_1000_K_by_PBEsol_in_10⁻⁶/K": 4.6, "mean_Grüneisen_parameter_at_300_K_by_PBEsol": 0.46, "thermal_pressure_coefficient_at_300_K_by_PBEsol_in_MPa/K": 0.65, "Reuss_bulk_modulus_at_300_K_by_PBEsol_in_GPa": "50.9 (and 51.8 at 0 K without vibrations)", "heat_capacity_at_constant_pressure_at_300_K_by_PBEsol_in_J/(K·mol_of_atoms)": 24.1, "volume_at_300_K_with_vibrations_by_PBEsol_in_Å³_per_atom": "28.27 (and 28.13 without them)", "mean_linear_thermal_expansion_at_300_K_in_the_full_quasi-harmonic_approximation_by_PBEsol_in_10⁻⁶/K": 4.4, "share_of_the_positive_part_of_the_expansion_at_300_K_that_modes_with_a_negative_Grüneisen_parameter_cancel_by_PBEsol_in_%": 56, "thermal_expansion_along_a_at_300_K_by_PBEsol_in_10⁻⁶/K": 4.6, "thermal_expansion_along_b_at_300_K_by_PBEsol_in_10⁻⁶/K": 4.6, "thermal_expansion_along_c_at_300_K_by_PBEsol_in_10⁻⁶/K": 3.5, "lowest_thermal_expansion_in_any_direction_at_300_K_by_PBEsol_in_10⁻⁶/K": 3.5, "highest_thermal_expansion_in_any_direction_at_300_K_by_PBEsol_in_10⁻⁶/K": 4.6}, "structure": {"cell": {"a": 4.317, "c": 7.041}, "sites": [["Cd", "2b", "1/3", "2/3", 0], ["Se", "2b", "1/3", "2/3", 0.3759]], "relaxed_in": "r²SCAN+rVV10", "starting_structure": "a measured one from the Crystallography Open Database"}, "notes_on_the_results": {"notes": ["Thermal expansion, quasi-harmonic to first order, in the DFT code with PBEsol, after relaxing the crystal again in that method, to 28.13 Å³ per atom. The phonons are frozen waves at 14 special wavevectors, in supercells of up to 24 atoms, with the crystal pulled and pushed by up to 0.8%. As a check, a set that samples the zone more coarsely (8 special wavevectors, in supercells of up to 24 atoms) gives a mean coefficient of 4.4 × 10⁻⁶/K and a mean Grüneisen parameter of 0.48. Along an axis the two sets differ by up to 0.3. Both sets were chosen by the learned potentials PET-OMAD and PET-MAD, which give 4.8 and 8.4 × 10⁻⁶/K for the mean coefficient, on structures that the potentials relaxed and DFT didn't.", "At 300 K the mean linear coefficient is 4.3 × 10⁻⁶/K: 4.6 across c and 3.5 along c. The mean coefficient is 1.2 at 100 K, 3.6 at 200 K, 4.5 at 400 K, 4.6 at 500 K, 4.7 at 700 K, 4.7 at 1000 K and 4.7 at 1300 K, and averages 4.6 from 300 to 1000 K. The modes and the stiffness are kept as at 0 K, so a real crystal's coefficient usually rises further when hot.", "At 300 K the coefficient is the mean Grüneisen parameter, 0.46, times the heat capacity, 1.42 J/(K cm³), over three times the bulk modulus, 51.2 GPa by Reuss's bound, all at the volume that zero-point motion gives at 0 K. The first two multiply to the thermal pressure coefficient, by which the pressure rises at fixed volume: 0.65 MPa/K. The full quasi-harmonic approximation, which lets the crystal soften as it swells and here, as a simplification, takes each frequency as a straight line in the strain, gives 4.4 × 10⁻⁶/K, and in insulators tends to overshoot.", "The lowest third of the modes, at 43 cm⁻¹ on average and with 70% of their kinetic energy on Cd, have a Grüneisen parameter of −1.73, and add −5.5 × 10⁻⁶/K to the mean coefficient. For the middle third (140 cm⁻¹, 53% on Cd) those are 1.45 and 4.4, and for the highest (182 cm⁻¹, 72% on Se) 1.77 and 5.3. In the coarser set of wavevectors the parameters differ from these by up to 0.11, and the frequencies by up to 1%.", "Modes with a negative Grüneisen parameter, which stiffen as the crystal swells, take 5.5 × 10⁻⁶/K from the mean coefficient, which is 56% of what the rest adds. In the coarser set that share is 54%. They lie at 41 cm⁻¹ on average, with 69% of their kinetic energy on Cd.", "If the cell were held, the thermal pressure would grow by 0.66 across c and 0.63 along c, in MPa/K. The compliances that turn that into strain, at the volume of 0 K, are S₁₁ + S₁₂ = 12.1, S₁₃ = −5.47 and S₃₃ = 17.2 per TPa.", "Zero-point motion changes the static crystal's volume by +0.32%, and warming to 300 K by a further +0.16%, which makes 28.27 Å³ per atom. That takes the bulk modulus from the static crystal's 51.8 GPa to 50.9. The heat capacity at 300 K is 24.1 J/(K·mol of atoms) at constant volume, and 24.1 at constant pressure.", "The calculated modes' frequencies follow, in cm⁻¹ at the volume of 0 K, with each one's Grüneisen parameter under an even pressure in brackets. At q = (0, 0, 1/6), which stands for 1.9% of the zone: 2 × 12 (−1.38), 30 (1.26), 2 × 33 (−3.04), 116 (0.80), 2 × 168 (1.80), 2 × 170 (1.95), 184 (1.63), 198 (1.32). At A, which stands for 0.9% of the zone: 4 × 28 (−2.06), 2 × 83 (1.10), 4 × 169 (1.89), 2 × 193 (1.39). At q = (1/6, 0, 1/6), which stands for 11.1% of the zone: 24 (−1.71), 26 (−1.29), 38 (−2.46), 50 (−0.84), 58 (1.12), 113 (1.06), 168 (1.92), 169 (1.86), 173 (1.96), 174 (1.70), 186 (1.74), 197 (1.29). At q = (1/6, 0, 1/2), which stands for 5.6% of the zone: 2 × 35 (−1.80), 2 × 43 (−0.77), 2 × 88 (1.20), 2 × 171 (1.92), 2 × 173 (1.89), 2 × 191 (1.38). At q = (1/3, 0, 1/6), which stands for 11.1% of the zone: 33 (−2.63), 37 (−1.65), 42 (−2.79), 57 (−0.98), 97 (1.03), 124 (1.27), 169 (1.56), 171 (1.95), 172 (1.92), 178 (1.98), 187 (1.65), 191 (1.60). At q = (1/3, 0, 1/2), which stands for 5.6% of the zone: 2 × 40 (−2.32), 2 × 43 (−1.81), 2 × 113 (1.15), 2 × 175 (1.95), 2 × 175 (1.83), 2 × 185 (1.54). At q = (1/2, 0, 1/6), which stands for 5.6% of the zone: 35 (−3.13), 42 (−3.29), 46 (−1.23), 52 (−1.47), 116 (0.86), 130 (1.32), 168 (1.47), 173 (1.92), 174 (1.94), 180 (1.98), 181 (1.64), 189 (1.87). At L, which stands for 2.8% of the zone: 2 × 39 (−2.91), 2 × 41 (−2.76), 2 × 128 (1.01), 2 × 176 (1.65), 2 × 177 (1.97), 2 × 181 (1.84). At q = (1/6, 1/6, 1/6), which stands for 11.1% of the zone: 34 (−1.78), 39 (−1.09), 47 (−1.73), 56 (−0.99), 85 (1.14), 118 (1.26), 168 (1.61), 170 (1.97), 175 (1.83), 177 (1.93), 188 (1.83), 192 (1.37). At q = (1/6, 1/6, 1/2), which stands for 5.6% of the zone: 2 × 42 (−1.53), 2 × 46 (−1.27), 2 × 104 (1.20), 2 × 173 (1.89), 2 × 177 (1.92), 2 × 187 (1.46). At q = (1/3, 1/6, 1/6), which stands for 22.2% of the zone: 43 (−1.53), 47 (−1.38), 51 (−1.68), 54 (−1.21), 110 (1.08), 126 (1.31), 164 (1.52), 172 (1.88), 177 (1.78), 181 (1.85), 185 (1.85), 189 (1.80). At q = (1/3, 1/6, 1/2), which stands for 11.1% of the zone: 2 × 38 (−3.05), 2 × 51 (−1.32), 2 × 123 (1.09), 2 × 172 (1.74), 2 × 178 (1.85), 2 × 185 (1.81). At q = (1/3, 1/3, 1/6), which stands for 3.7% of the zone: 2 × 49 (−1.40), 56 (−0.97), 57 (−1.25), 2 × 120 (1.28), 2 × 166 (1.54), 2 × 181 (1.92), 185 (1.86), 191 (1.87). At H, which stands for 1.9% of the zone: 2 × 35 (−3.75), 2 × 58 (−0.98), 2 × 128 (1.09), 2 × 169 (1.60), 2 × 176 (1.97), 2 × 188 (1.86). Here q is in the reciprocal axes of the conventional cell.", "In DFT the crystal is stable at the wavevectors that were calculated, near the volume that zero-point motion gives it, and hasn't been tested elsewhere. It is stable throughout the zone in the learned potentials PET-OMAD, PET-MAD and PET-OMat, on structures that the potentials relaxed and DFT didn't. Left out are defects, melting and other changes of phase, and any anharmonicity beyond the modes' shift with strain."]}, "run_times": {"this_calculation": ["PBEsol single point, 55 runs: from 2 s (4 atoms, 108 k-points) to 2.2 min (8 atoms, 280 k-points) on 4 vCPUs (Intel Xeon), summing to 44 min.", "PBEsol single point, 292 runs (24 atoms): from 42 s (72 k-points) to 5.4 min (80 k-points) on 16 vCPUs (Intel Xeon), summing to 8.8 h.", "PBEsol relaxation (4 atoms, 196 k-points, 4 steps): 7 s on 4 vCPUs (Intel Xeon).", "The learned potential PET-OMAD, relaxation, and quasi-harmonic phonons in supercells (4-atom unit cell): 1.8 min on 4 vCPUs (AMD EPYC).", "The learned potential PET-MAD, relaxation, and quasi-harmonic phonons in supercells (4-atom unit cell): 2.3 min on 4 vCPUs (AMD EPYC).", "The learned potential PET-OMat, relaxation, and quasi-harmonic phonons in supercells (4-atom unit cell): 1.9 min on 4 vCPUs (AMD EPYC).", "Together these used 143 vCPU-hours."]}}